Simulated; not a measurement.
{"formula": "SrV6O11", "space_group": "Cc", "property": "relaxed structure and formation energy", "method": {"name": "r²SCAN+U (U = 1 eV on V)", "program": "dft", "known_error": "On oxides and halides with a U in our tests, it missed measured formation enthalpies by 0.03 eV per atom and volumes by 1% on average. Its competing phases and elements may have used any of our builds. Put on one zero, their energies agreed within 0.13 meV per atom in nine of ten, but about one magnetic run in fifty ended in another state."}, "notes": ["A learned potential took the relaxation's first steps, and DFT finished it. No distortion of lower symmetry was looked for, except any that an order of spins or orbitals brings, so the crystal may be unstable against one.", "The hull is built from a list of measured and predicted phases of these elements, in the same method. Most of those were relaxed by a learned potential and then loosely by DFT, which in a few left the potential's cell as it was.", "The energies of the metals with a U, and of O₂, F₂ and Cl₂, each have a shift that is fitted to measured formation enthalpies.", "A label such as V1 counts that element's sites, in the structure's order.", "The formation energy is relative to fcc Sr (ferromagnetic in r²SCAN, unlike the real metal; the moments lower that metal by about 8 meV per Sr atom), V's fitted energy and O₂'s fitted energy.", "In our tests on oxides, the gap in r²SCAN with a U missed measured ones by 0.5 eV on average, and was about as often too wide as too narrow.", "r²SCAN+U can choose the wrong magnetic order, or give one to a crystal that really has none.", "With a U, an order of the d orbitals can distort a crystal far more than it really does."], "caution": "Some of these results are doubtful; see the notes after them.", "values": {"formation_energy_eV_per_atom": -2.642, "energy_above_hull_meV_per_atom": 6, "band_gap_eV": 0.38, "gap_is_direct": false, "least_direct_gap_eV": 0.45, "density_g_per_cm3": 4.95, "volume_Å3_per_atom": 10.61, "magnetic_order": "ferrimagnetic", "kind_of_order_is_decided_in_this_method": true, "net_moment_μB_per_formula_unit": 6.0, "dimensions_of_bonding": 3, "is_polar": true, "nearest_neighbours_Å": {"V–O": 1.75, "Sr–O": 2.69}, "neighbours": {"Sr": "12 O at 2.69 to 3.00 Å [SrO₁₂ anticuboctahedron]", "V1, V4, V5 and V6": "6 O at 1.91 to 2.13 Å [VO₆ octahedron, uneven bonds, angles 79 to 106°]", "V2": "6 O at 1.91 to 2.03 Å [VO₆ octahedron, angles 86 to 93°]", "V3": "5 O at 1.75 to 2.08 Å [VO₅ trigonal bipyramid]", "O1 and O2": "4 V at 1.99 to 2.09 Å", "O3, O4, O7, O8, O10 and O11": "3 V at 1.91 to 2.01 Å and 1 Sr at 2.69 to 2.76 Å", "O5": "3 V (1 at 1.86, 1 at 2.04 and 1 at 2.05 Å) and 2 Sr at 2.88 and 3.00 Å", "O6 and O9": "3 V (1 at 1.75 to 1.82 and 2 at 2.06 to 2.13 Å) and 2 Sr at 2.83 to 2.97 Å"}, "shortest_distances_of_other_pairs_Å": {"V–V": 2.76, "Sr–V": 3.32}, "lowest_mixture_of_other_formulas": [{"formula": "V2O3", "space_group": "C2/c", "share_of_atoms": 0.463, "formation_energy_eV_per_atom": -2.517, "structure_is_from": "the Materials Project"}, {"formula": "V3O5", "space_group": "P-1", "share_of_atoms": 0.296, "formation_energy_eV_per_atom": -2.519, "structure_is_from": "the Materials Project"}, {"formula": "Sr3V2O8", "space_group": "R-3m", "share_of_atoms": 0.241, "formation_energy_eV_per_atom": -3.057, "structure_is_from": "the Materials Project"}], "energy_above_that_mixture_meV_per_atom": 6}, "measured": ["Measured at 295 K, in space group P6_3mc: a = 5.770 Å and c = 13.078 Å (Hata et al., Acta Crystallographica C, 2010; COD 2017880). The relaxed volume is 1.3% larger. The relaxed crystal is less symmetric than the measured one: its cell's shape differs by strains of up to 1.2%, and its atoms are displaced by up to 0.07 Å.", "Measured on SrV6O11 (P63/mmc): volume 10.70 Å³/atom (diffraction)."], "structure": {"cell": {"a": 5.865, "b": 9.997, "c": 13.029, "beta": 90.26}, "sites": [["Sr", "4a", 0, 0.1691, 0], ["V", "4a", 0.0009, 0.4993, 0.6049], ["V", "4a", 0.0056, 0.0025, 0.7487], ["V", "4a", 0.0057, 0.1631, 0.4974], ["V", "4a", 0.0069, 0.499, 0.893], ["V", "4a", 0.2531, 0.2481, 0.7483], ["V", "4a", 0.2553, 0.2507, 0.2496], ["O", "4a", 0.0029, 0.1624, 0.3396], ["O", "4a", 0.0041, 0.1622, 0.6572], ["O", "4a", 0.006, 0.3272, 0.1674], ["O", "4a", 0.01, 0.3251, 0.8309], ["O", "4a", 0.0104, 0.3491, 0.4991], ["O", "4a", 0.2325, 0.4223, 0.9997], ["O", "4a", 0.2444, 0.0841, 0.8317], ["O", "4a", 0.2449, 0.085, 0.1672], ["O", "4a", 0.2698, 0.0825, 0.4989], ["O", "4a", 0.2746, 0.4138, 0.3309], ["O", "4a", 0.2761, 0.4141, 0.6697]], "relaxed_in": "r²SCAN+U (U = 1 eV on V)", "before_relaxation": {"source": "a measured one from the Crystallography Open Database", "space_group": "P6_3mc", "cell": {"a": 5.77, "c": 13.078}, "sites": [["Sr", "2b", "1/3", "2/3", 0], ["V", "2a", 0, 0, 0.0985], ["V", "2a", 0, 0, 0.3909], ["V", "2b", "1/3", "2/3", 0.4904], ["V", "6c", 0.4949, 0.5051, 0.7463], ["O", "2b", "1/3", "2/3", 0.3345], ["O", "2b", "1/3", "2/3", 0.6537], ["O", "6c", 0.1528, 0.8472, 0.497], ["O", "6c", 0.1737, 0.8263, 0.1666], ["O", "6c", 0.1737, 0.8263, 0.8299]]}}, "notes_on_the_results": {"notes": ["The crystal's structure is within 0.1 Å of space group Ama2.", "The crystal's relaxation began in space group P6_3mc with 36 atoms in the primitive cell, and didn't keep that symmetry.", "Through its 12 O, Sr shares faces with 6 V, edges with 9 V, and corners with 6 Sr. Through their 6 O, V1 and V4 each share faces with 3 Sr and 1 V, and corners with 9 V (V–O–V 122 to 140°). Through their 6 O, V2, V5 and V6 each share edges with 2 Sr and 4 V, and corners with 6 V (V–O–V 122 to 128°). Through its 5 O, V3 shares edges with 3 Sr, and corners with 12 V (V–O–V 124 to 140°).", "Another structure of this formula, one from the Materials Project in space group Cmcm, lies 1 meV per atom above the crystal, which counts as a tie, and has nearly the same volume.", "Occupations of the d shells' natural orbitals, out of 1 for each spin, with U = 1 eV on V: V4, majority 0.95, 0.92, 0.29, 0.24, 0.18 and minority 0.22, 0.20, 0.10, 0.08 × 2; V1, majority 0.94, 0.92, 0.30, 0.23, 0.16 and minority 0.23, 0.20, 0.12, 0.08 × 2; V3, majority 0.98, 0.38, 0.34, 0.29, 0.22 and minority 0.27, 0.25, 0.24, 0.15, 0.10; V2, majority 0.97, 0.42, 0.33, 0.28, 0.27 and minority 0.29, 0.27, 0.15, 0.13, 0.11. Other sites are left out.", "The electrons with a U may settle in several states, and this is the lowest that a search found in this cell. The orbitals with a U have less symmetry than the starting structure, and the atoms were free to follow.", "The band gap is indirect, from a point near k = (0.5, 0.33, −0.33) to the zone-boundary point k = (0, 1, 0). Both edges of the gap belong to the majority spin. The least direct gap within one spin lies at the zone-boundary point k = (0, 1, 0). Here k is in the reciprocal axes of the conventional cell."]}, "run_times": {"relaxation_and_ground_state": ["The learned potential PET-OMat, first guess at the structure, which DFT may not use (36 atoms): 12 s on 4 vCPUs (AMD EPYC).", "r²SCAN+U single point (36 atoms, 32 k-points, spin-polarised): 1.9 min on 4 vCPUs (AMD EPYC).", "r²SCAN+U search for the lowest filling of the orbitals (36 atoms, 18 k-points, spin-polarised, light settings): 11 min on 16 vCPUs (AMD EPYC).", "r²SCAN+U search for the lowest filling of the orbitals, 2 runs (36 atoms, 9 k-points, spin-polarised, light settings): 81 s to 17 min each on 4 vCPUs (AMD EPYC).", "r²SCAN+U single point, 85 runs: from 16 s (36 atoms, 50 k-points, light settings) to 2.8 min (72 atoms, 30 k-points, spin-polarised, light settings) on 16 vCPUs (AMD EPYC), summing to 86 min.", "r²SCAN+U single point, 4 runs (36 atoms, spin-polarised): from 32 s (16 k-points, light settings) to 3.2 min (32 k-points) on 4 vCPUs (AMD EPYC), summing to 6.8 min.", "r²SCAN+U relaxation, unconverged (36 atoms, 75 k-points, spin-polarised, 31 steps): 15 min on 16 vCPUs (AMD EPYC).", "r²SCAN+U relaxation, 12 runs (spin-polarised): from 72 s (36 atoms, 120 k-points, 2 steps) to 8.3 min (36 atoms, 50 k-points, 17 steps) on 16 vCPUs (AMD EPYC), summing to 49 min.", "r²SCAN+U single point with band energies, 2 runs (36 atoms, 120 k-points, spin-polarised): 1.8 min (bands at 28 k-points) and 1.8 min (bands at 106 k-points) on 16 vCPUs (AMD EPYC).", "Together these used 45 vCPU-hours."]}}